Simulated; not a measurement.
{"formula": "CaTa2O6", "space_group": "P-31m", "property": "infrared spectrum", "method": {"name": "r²SCAN, from the harmonic vibrations at Γ and the Born charges", "program": "dft", "known_error": "In our tests of r²SCAN on 200 measured infrared and Raman lines of 41 crystals, half of the frequencies were within 1.6% and nine in ten within 7%, soft ones worst, but no intensity was compared with a measurement."}, "notes": ["By symmetry, the optical modes are 2A1g + 4Eg, seen in Raman spectra alone; 3A2u + 4Eu, seen in infrared spectra alone; and A1u + 2A2g, seen in neither.", "Only a few kinds of bond are examined in naming a mode's motion, so it may also stretch others.", "The lines are at their harmonic, transverse frequencies, and a negative one is imaginary. Stability away from Γ wasn't calculated. Intensities are areas, averaged over directions and for a mole of the formula as it's written. A relative one has the largest as 100, and is null where symmetry forbids the line. Brackets give the direction of the field that is absorbed. Only the main shares of the kinetic energy are given.", "The values leave out spin–orbit coupling.", "The remaining notes are on the crystal's structure and ground state.", "In a wide-gap oxide of Ti, V, Nb, Ta, Mo or W, the gap in r²SCAN is typically 0 to 15% below the measured edge of absorption, by our tests."], "caution": "Some of these results are doubtful; see the notes after them.", "structure": {"cell": {"a": 5.277, "c": 4.96}, "sites": [["Ca", "1a", 0, 0, 0], ["Ta", "2d", "1/3", "2/3", 0.5], ["O", "6k", 0.37, 0, 0.283]], "relaxed_in": "r²SCAN", "starting_structure": "a calculated one from the Alexandria database"}, "values": {"infrared_active_lines": 7, "strongest_line_cm-1": null, "as_calculated_for_the_unstable_structure": {"strongest_line_cm-1": 260, "its_intensity_km_per_mol": 4621, "total_intensity_km_per_mol": 9999, "highest_polar_longitudinal_frequency_cm-1": 726, "lines": [{"frequency_cm-1": -30, "symmetry": "A2g", "relative_intensity": null, "raman_active": false, "kinetic_energy": "Ta 100%"}, {"frequency_cm-1": 186, "symmetry": "A2u (∥ c)", "relative_intensity": 6, "raman_active": false, "kinetic_energy": "Ca 62%, O 38%"}, {"frequency_cm-1": 186, "symmetry": "Eu (⊥ c)", "relative_intensity": 8, "raman_active": false, "kinetic_energy": "Ca 92%"}, {"frequency_cm-1": 215, "symmetry": "Eg", "relative_intensity": null, "raman_active": true, "kinetic_energy": "O 74%, Ta 26%"}, {"frequency_cm-1": 260, "symmetry": "Eu (⊥ c)", "relative_intensity": 100, "raman_active": false, "kinetic_energy": "O 82%, Ta 18%"}, {"frequency_cm-1": 260, "symmetry": "A2u (∥ c)", "relative_intensity": 1, "raman_active": false, "kinetic_energy": "O 61%, Ca 30%"}, {"frequency_cm-1": 262, "symmetry": "Eg", "relative_intensity": null, "raman_active": true, "kinetic_energy": "Ta 72%, O 28%"}, {"frequency_cm-1": 320, "symmetry": "A1g", "relative_intensity": null, "raman_active": true, "kinetic_energy": "O 100%"}, {"frequency_cm-1": 424, "symmetry": "Eu (⊥ c)", "relative_intensity": 75, "raman_active": false, "kinetic_energy": "O 97%", "motion": "stretches Ta–O"}, {"frequency_cm-1": 468, "symmetry": "A2g", "relative_intensity": null, "raman_active": false, "kinetic_energy": "O 100%", "motion": "stretches Ta–O"}, {"frequency_cm-1": 527, "symmetry": "A2u (∥ c)", "relative_intensity": 26, "raman_active": false, "kinetic_energy": "O 82%, Ta 18%", "motion": "stretches Ta–O"}, {"frequency_cm-1": 529, "symmetry": "Eu (⊥ c)", "relative_intensity": 0, "raman_active": false, "kinetic_energy": "O 100%", "motion": "stretches Ta–O"}, {"frequency_cm-1": 536, "symmetry": "Eg", "relative_intensity": null, "raman_active": true, "kinetic_energy": "O 100%", "motion": "stretches Ta–O"}, {"frequency_cm-1": 641, "symmetry": "Eg", "relative_intensity": null, "raman_active": true, "kinetic_energy": "O 98%", "motion": "stretches Ta–O"}, {"frequency_cm-1": 720, "symmetry": "A1g", "relative_intensity": null, "raman_active": true, "kinetic_energy": "O 100%", "motion": "stretches Ta–O"}, {"frequency_cm-1": 760, "symmetry": "A1u", "relative_intensity": null, "raman_active": false, "kinetic_energy": "O 100%", "motion": "stretches Ta–O"}]}}, "ground_state": {"method": "r²SCAN", "program": "dft", "energy_above_hull_meV_per_atom": 46, "magnetic_order": "none"}, "notes_on_the_results": {"notes": ["No line or strength counts as a value, since the structure is unstable.", "The Born charges, as means over directions and each element's atoms, are 2.76 for Ca, 5.98 for Ta and −2.45 for O. A line's dipole needn't follow from the mean Born charges, since their principal values run from 3.47 to 7.24 for Ta and from −3.96 to −1.03 for O.", "An imaginary frequency means that in r²SCAN the crystal would distort along that vibration. Moving the atoms along the vibration at 30i cm⁻¹ would lower the space group to P-3.", "The remaining notes are on the crystal's structure and ground state.", "The crystal lies 46 meV per atom above another structure of this formula, a measured one (COD 9012587) in space group Pnma."]}, "run_times": {"this_property": ["r²SCAN DFPT Γ-point phonons, permittivity and Born charges with their ground state (9 atoms, 96 k-points, further k-points of its own for the field's response): 11 s on 16 vCPUs (AMD EPYC)."]}}